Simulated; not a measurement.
{"title": "First ligand exchange, on hydroxylated monoclinic HfO₂(-111), with 2.3 terminal OH and 2.3 bridging OH per nm²: PCl₃ binds at O–H and loses Cl as HCl", "sort": "first ligand exchange", "process": "Steps of this sort occur in a precursor's half-cycle of atomic layer deposition. These molecules and this surface are one of many combinations that were calculated for comparison, and need not be a working process.", "equation": "O–H* + PCl₃ → O–PCl₂* + HCl", "notation": "A star marks what is bound to the surface.", "surface": "hydroxylated monoclinic HfO₂(-111), with 2.3 terminal OH and 2.3 bridging OH per nm²", "molecules": ["PCl₃, phosphorus trichloride", "HCl, hydrogen chloride"], "series": [{"series": "on several surfaces: PCl₃ binds at X–H and loses Cl as HCl", "what_changes": "the surface", "here": "hydroxylated monoclinic HfO₂(-111), with 2.3 terminal OH and 2.3 bridging OH per nm²"}, {"series": "on hydroxylated monoclinic HfO₂(-111), with 2.3 terminal OH and 2.3 bridging OH per nm²: MCl₃ binds at O–H and loses Cl as HCl", "what_changes": "the central atom M", "here": "P"}, {"series": "on hydroxylated monoclinic HfO₂(-111), with 2.3 terminal OH and 2.3 bridging OH per nm²: PL₃ binds at O–H and loses L as HL", "what_changes": "the ligand L", "here": "Cl"}, {"series": "on hydroxylated monoclinic HfO₂(-111), with 2.3 terminal OH and 2.3 bridging OH per nm²: a precursor of P binds at O–H and loses Cl as HCl", "what_changes": "the rest of the precursor", "here": "PCl₃"}], "method": {"slab": "The slab was cut from the bulk crystal, with 3 trilayers, of which the lowest is held. Water was split on it, at places that were sought with the learned potential PET-MAD and ranked in r²SCAN+rVV10. Its back has the same ending, which is held too. The cell has r²SCAN+rVV10's own lattice constants. A terminal OH can lean over to bridge two Hf at almost no change of energy, so an adsorbate can move it. On the like face of ZrO₂ every OH is bridging. For this record DFT relaxed all but the 45 held atoms of the slab's 126 (Hf₃₆H₁₂O₇₈), in a periodic cell of 11.87 by 12.09 Å at 114° (1.31 nm²) that is 27.5 Å high. Any DFT that went into making the slab beforehand, as for its lattice constants, was done in our DFT code, another plane-wave PAW code.", "dft": "Plane-wave PAW DFT in VASP 6.6.1, with a cutoff of 500 eV, the Γ point alone, Gaussian smearing of 0.01 eV and a dipole correction. Each gas is one molecule in a box, at the same cutoff. The PAW datasets are VASP's Cl_h, H_GW, Hf_sv_GW, O_GW_new and P_h, whose projectors are applied in real space on slabs. Structures were converged on r²SCAN+rVV10's own forces, to 0.03 eV/Å unless a doubt says otherwise, by our optimiser, in which a learned potential only chooses the next point. Each energy is then a single point from a fresh start, with its total moment held at a whole number. Where a closed shell on a slab had orbitals that polarise easily, or a narrow gap, a start with opposed moments was tried too, and a triplet if that won, if the gap was narrow or, in r²SCAN+rVV10, if one atom had filled and empty levels close together. A molecule with a small gap was tried at other total moments. Other methods began from r²SCAN+rVV10's moments, and on a slab kept an open shell's total. The lowest state is given, and that search can miss a lower one. The values in HSE06-D3(BJ), rev-vdW-DF2 and RPBE are such single points on r²SCAN+rVV10's structures, and not those methods' own minima or saddles. RPBE has no dispersion term, so can put a state that dispersion binds, as it does a large adsorbed molecule, far too high. Short launches in RPBE start each run, seed its spins, and print the charges of r²SCAN+rVV10's orbitals, which they then hold still. Their energies and forces, of which VASP can warn, aren't used.", "search": "Paths were searched with the potential PET-MAD (PET-MAD-S 1.6, learned from r²SCAN without spin), with D3(BJ) added. From 16 choices of reacting atoms it relaxed 210 poses with the bonds half made, tried to climb from 37 of them to saddles, and drove the bonds from 20 other starts, and found 4 paths, repeats included. The choices were of these sorts: at an OH bonded to one Hf, with that group's own hydrogen; at an OH bonded to two Hf, with that group's own hydrogen; at an OH bonded to two Hf, with the proton of a neighbour, an OH bonded to one Hf; at an OH bonded to one Hf, with the proton of a neighbour, an OH bonded to two Hf; at an O atom bonded to three Hf, with the proton of a neighbour, an OH bonded to two Hf; at an O atom bonded to three Hf, with the proton of a neighbour, an OH bonded to one Hf. A second learned potential made 172 further searches for saddles and relaxed 200 poses of the adsorbed gas. 6 of the lowest paths were then tried in DFT. The record gives one that runs downhill from the gas if there is one, and otherwise the lowest, preferring those without side reactions. Each saddle has a negative curvature in DFT, and was followed down on both sides. A lower path, or another reaction altogether, may exist. Any barrier between the gas and the path's start wasn't searched for in DFT.", "zero_point_terms": "They are harmonic, from the vibrations of 11 atoms at and around the reacting bonds, with all the others held. Each is for r²SCAN+rVV10's own states, and needn't suit a method whose value is between others. DFT's are from central differences of 0.03 Å, which soften the turning of an X–H, so that a free H₂'s or HF's reads up to about 200i cm⁻¹. "}, "known_errors": ["This sort of step missed our check against measurements. Against 4 measured apparent activation energies, of silanes with silica's OH and of water with Al–CH₃, with zero-point terms added, r²SCAN+rVV10 was off by 0.27 eV on average (31% of their mean size), and too low in 2. On the same structures the error was 0.26 eV (30%) in HSE06-D3(BJ), 0.28 eV (33%) in rev-vdW-DF2, 0.48 eV (56%) in RPBE. Of 5 differences over 0.3 eV between those cases, r²SCAN+rVV10 had the right sign in 3, and was off by 0.45 eV (55%) on average. One reference was measured in supercritical CO₂, and one is our slope through two measured rates. No barrier of a metal precursor, or on a nitride, was checked. As a rough test of energies, one molecule's ligand exchanges in r²SCAN+rVV10 released this share of a whole cycle's measured heat, which includes the film's condensation: 72% for Al₂O₃. These checks, and any counts of repeated searches, are from calculations in our DFT code, another code. On our DFT code's structures for 81 cases, VASP's barriers and energies differed from that code's by a mean 0.016 eV in r²SCAN+rVV10 (1.4% of their mean size), by 0.009 eV or less in HSE06-D3(BJ) and RPBE (under 1%), and by 0.031 eV in rev-vdW-DF2 (3%). In the 38 quickest of 64 cases that were repeated whole, r²SCAN+rVV10's values differed by a median 0.013 eV (1%). But three of those searches ended with another path or site, and had values up to fourfold, or 1.5 eV, apart.", "In 97 random steps of this kind, searched with one potential, a second search with twice the tries found a path more than 0.1 eV lower, or one with no barrier, in 16, where barriers averaged 0.9 eV. Three slower ones hadn't ended, and neither search can find a mechanism that wasn't among its routes.", "In our DFT code, a finer k-mesh moved barriers and reaction energies by under 0.01 eV on average (under 1%), and by 0.17 eV at most.", "Energies are electronic ones, extrapolated to no smearing, with no zero-point, thermal or entropy terms and no spin–orbit coupling. They hold for this slab and coverage, and the slab's size wasn't varied for this case."], "doubts": ["Some of these results are doubtful; see the notes after them."], "reacting_bonds": {"site_and_mechanism": "at an OH bonded to one Hf, with the proton of a neighbour, an OH bonded to two Hf", "bonds_to_form": ["H118–Cl128", "P127–O121"], "bonds_to_break": ["O115–H118", "P127–Cl128"], "pairs_that_the_search_drew_together": ["H124–O115"], "bonds_free_to_break_or_stay": ["O121–H124"]}, "outcome": "Two saddles were found on the path. After that the atoms had to be dragged into the product's bonding, and fell out of it when they were let go, so the path's end is no minimum. The path's largest rise is from intermediate 2 to the products apart.", "values": [{"quantity": "barrier, for a part of the step", "definition": "The energy of saddle 1 less that of the adsorbed complex. It's the path's largest rise from a minimum to a later saddle. The path itself starts 0.08 eV above the latter, and no barrier between those two was calculated.", "eV": {"r²SCAN+rVV10": 0.65, "HSE06-D3(BJ)": 0.61, "rev-vdW-DF2": 0.63, "RPBE": 0.73}, "agreement": "The slab's 3 methods with dispersion span 0.04 eV, or 6% of r²SCAN+rVV10's value.", "zero_point_term_to_add_eV": {"r²SCAN+rVV10": 0.01}}, {"quantity": "saddle's energy from the gas, for a part of the step", "definition": "The energy of saddle 1 less that of the reactants apart. It's negative where the saddle lies below the gas's level.", "eV": {"r²SCAN+rVV10": -0.28, "HSE06-D3(BJ)": -0.39, "rev-vdW-DF2": -0.17, "RPBE": 1.07}, "agreement": "The slab's 3 methods with dispersion agree on the sign, and span 0.22 eV, or 79% of r²SCAN+rVV10's value. RPBE, without dispersion, has the opposite sign to r²SCAN+rVV10.", "zero_point_term_to_add_eV": {"r²SCAN+rVV10": 0.03}}, {"quantity": "largest rise", "definition": "Each method's own largest rise from one state to a later one, between the reactants and the products, among the states that it calculated. In r²SCAN+rVV10 it's from intermediate 2 to the products apart.", "eV": {"r²SCAN+rVV10": 1.09, "HSE06-D3(BJ)": 1.11, "rev-vdW-DF2": 0.94, "RPBE": 1.07}, "agreement": "The slab's 3 methods with dispersion span 0.17 eV, or 16% of r²SCAN+rVV10's value.", "zero_point_term_to_add_eV": {"r²SCAN+rVV10": -0.15}}, {"quantity": "adsorption energy", "definition": "The energy of the adsorbed complex less that of the reactants apart. It's negative where the gas binds, before it reacts. Places near the reacting sites were searched, and DFT also began from the lowest pose of a separate search over the whole face.", "eV": {"r²SCAN+rVV10": -0.93, "HSE06-D3(BJ)": -1.0, "rev-vdW-DF2": -0.81, "RPBE": 0.34}, "agreement": "The slab's 3 methods with dispersion agree on the sign, and span 0.19 eV, or 20% of r²SCAN+rVV10's value. RPBE, without dispersion, has the opposite sign to r²SCAN+rVV10.", "zero_point_term_to_add_eV": {"r²SCAN+rVV10": 0.02}}, {"quantity": "reaction energy", "definition": "The energy of the products apart less that of the reactants apart. It's negative where the step releases energy. The surface after was relaxed from this path's end, and may not be in its lowest form.", "eV": {"r²SCAN+rVV10": -1.37, "HSE06-D3(BJ)": -1.42, "rev-vdW-DF2": -1.18, "RPBE": -0.35}, "agreement": "The slab's 3 methods with dispersion agree on the sign, and span 0.24 eV, or 18% of r²SCAN+rVV10's value. RPBE, without dispersion, has the same sign as r²SCAN+rVV10.", "zero_point_term_to_add_eV": {"r²SCAN+rVV10": -0.1}}], "notes": ["Where two minima follow each other on the path, the saddle between them wasn't located. They can differ in conformation or in bonding.", "A separate search over sites and conformers found no product of this equation alone that lies more than 0.05 eV below this path's.", "No rate is given, since the barrier or the vibrations that were calculated don't support one.", "HSE06-D3(BJ)'s exact exchange is on VASP's coarser grid (PRECFOCK = Fast). "], "states": {"about": "All of these are r²SCAN+rVV10's, unless a key names another method. An atom's number is its place in the cell, and a bonded neighbour is any atom within about 1.3 times the sum of the covalent radii, which at a saddle can be a mere contact. Energies count from the surface before the step, with any arriving gas far away. An imaginary wavenumber is from DFT's curvature along a direction that the optimiser's model gave, so its size is roughly a lower limit. Stiff vibrations are the harmonic ones above 1300 cm⁻¹, of the atoms around the reacting bonds alone. A slab's gap and edges are those of the whole thin slab at its k-points, surface states and underside included, so they aren't the material's own. Where a molecule has no bound empty level, its LUMO is a state of its box. The dipole is the whole cell's, and is positive where its positive end is on top. Bader's charges are from VASP's smooth valence density, in basins that critic2 found, and in tests lay up to 0.23 e from those of our DFT code (about 6% of Si's, and 10% of H's). ", "in_order": [{"state": "the surface before the step", "is": "a minimum", "lengths_Å": {"O115–H118": 1.0, "H124–O115": 3.27, "O121–H124": 0.96}, "stiff_vibrations_per_cm": [3113, 3812], "bonded_neighbours_Å": {"O115": "H118 1.00, Hf108 2.12, Hf92 2.16", "H118": "O115 1.00", "O121": "H124 0.96, Hf97 2.04", "H124": "O121 0.96"}, "bader_charges_e": {"O115": -1.34, "H118": 0.68, "O121": -1.29, "H124": 0.61}, "gap_eV": {"r²SCAN+rVV10": 4.84, "HSE06-D3(BJ)": 5.93}, "band_edges_from_the_vacuum_eV": {"r²SCAN+rVV10": {"highest_filled": -7.02, "lowest_empty": -2.18}, "HSE06-D3(BJ)": {"highest_filled": -7.75, "lowest_empty": -1.82}}, "dipole_e_Å": 0.01}, {"state": "the arriving gas", "is": "a molecule of PCl₃", "lengths_Å": {"P127–Cl128": 2.05}, "bonded_neighbours_Å": {"P127": "Cl129 2.05, Cl128 2.05, Cl130 2.05", "Cl128": "P127 2.05"}, "bader_charges_e": {"P127": 1.62, "Cl128": -0.54}, "homo_lumo_gap_eV": {"r²SCAN+rVV10": 5.23, "HSE06-D3(BJ)": 6.04}}, {"state": "the adsorbed complex", "is": "a minimum off the path, the lowest that was found with the gas whole, which may lie at another site", "energy_eV": -0.93, "lengths_Å": {"P127–Cl128": 2.1, "Cl129–Hf106": 2.88, "Cl128–Hf100": 2.93}, "stiff_vibrations_per_cm": [3127, 3795], "bonded_neighbours_Å": {"Hf100": "O79 2.00, O103 2.10, O94 2.13, O112 2.14, O109 2.15, O88 2.24, Cl128 2.93", "Hf106": "O84 2.01, O94 2.05, O86 2.14, O117 2.14, O111 2.15, O112 2.26, Cl129 2.88", "P127": "Cl130 2.07, Cl128 2.10, Cl129 2.12", "Cl128": "P127 2.10, Hf100 2.93", "Cl129": "P127 2.12, Hf106 2.88"}, "bader_charges_e": {"Hf100": 2.63, "Hf106": 2.65, "P127": 1.56, "Cl128": -0.51, "Cl129": -0.52, "sum over the atoms from the gas": 0.0}, "gap_eV": {"r²SCAN+rVV10": 4.08, "HSE06-D3(BJ)": 5.19}, "dipole_e_Å": 0.07, "other_bonds_since_the_reactants": "Hf100–Cl128 and Hf106–Cl129 formed"}, {"state": "the path's start", "is": "a minimum", "energy_eV": -0.85, "lengths_Å": {"H118–Cl128": 2.94, "P127–O121": 2.79, "O115–H118": 0.99, "P127–Cl128": 2.05, "H124–O115": 3.35, "O121–H124": 0.96}, "other_bonds_since_the_reactants": "Hf101–P127 formed"}, {"state": "saddle 1", "is": "a saddle", "energy_eV": -0.28, "lengths_Å": {"H118–Cl128": 2.41, "P127–O121": 1.83, "O115–H118": 0.96, "P127–Cl128": 2.36, "H124–O115": 3.78, "O121–H124": 0.97}, "angles_deg": {"O115–H118–Cl128": 107, "P127–Cl128–H118": 100, "Cl128–P127–O121": 83, "H124–O121–P127": 110}, "stiff_vibrations_per_cm": [3687, 3815], "bonded_neighbours_Å": {"O115": "H118 0.96, Hf92 2.07, Hf108 2.16", "H118": "O115 0.96", "O121": "H124 0.97, P127 1.83, Hf97 2.29", "H124": "O121 0.97", "P127": "O121 1.83, Cl130 2.12, Cl129 2.16, Cl128 2.36, Hf101 2.89", "Cl128": "P127 2.36, Hf108 2.82"}, "bader_charges_e": {"O115": -1.33, "H118": 0.67, "O121": -1.35, "H124": 0.66, "P127": 1.5, "Cl128": -0.53}, "gap_eV": {"r²SCAN+rVV10": 3.22, "HSE06-D3(BJ)": 4.1}, "dipole_e_Å": -0.23, "other_bonds_since_the_reactants": "Hf101–P127 and Hf108–Cl128 formed"}, {"state": "intermediate 1", "is": "a minimum", "energy_eV": -1.64, "lengths_Å": {"H118–Cl128": 2.65, "P127–O121": 1.65, "O115–H118": 0.96, "P127–Cl128": 3.92, "H124–O115": 3.73, "O121–H124": 0.98}, "stiff_vibrations_per_cm": [3605, 3808], "bonded_neighbours_Å": {"O115": "H118 0.96, Hf92 2.09, Hf108 2.18", "H118": "O115 0.96", "O121": "H124 0.98, P127 1.65, Hf97 2.32", "H124": "O121 0.98", "P127": "O121 1.65, Cl129 2.04, Cl130 2.05", "Cl128": "Hf108 2.48"}, "bader_charges_e": {"O115": -1.33, "H118": 0.66, "O121": -1.43, "H124": 0.69, "P127": 1.86, "Cl128": -0.71}, "gap_eV": {"r²SCAN+rVV10": 4.29, "HSE06-D3(BJ)": 5.3}, "dipole_e_Å": -0.06, "other_bonds_since_the_reactants": "Hf108–Cl128 formed"}, {"state": "saddle 2", "is": "a saddle", "energy_eV": -1.51, "lengths_Å": {"H118–Cl128": 2.66, "P127–O121": 1.67, "O115–H118": 0.96, "P127–Cl128": 3.96, "H124–O115": 2.7, "O121–H124": 0.97}, "angles_deg": {"O115–H118–Cl128": 101, "P127–Cl128–H118": 79, "Cl128–P127–O121": 92, "H124–O121–P127": 113}, "imaginary_wavenumber_per_cm": 254, "stiff_vibrations_per_cm": [3675, 3771], "bonded_neighbours_Å": {"O115": "H118 0.96, Hf92 2.12, Hf108 2.21", "H118": "O115 0.96", "O121": "H124 0.97, P127 1.67, Hf97 2.37", "H124": "O121 0.97", "P127": "O121 1.67, Cl130 2.04, Cl129 2.05", "Cl128": "Hf108 2.48"}, "bader_charges_e": {"O115": -1.33, "H118": 0.65, "O121": -1.41, "H124": 0.69, "P127": 1.84, "Cl128": -0.7}, "gap_eV": {"r²SCAN+rVV10": 4.27, "HSE06-D3(BJ)": 5.27}, "dipole_e_Å": -0.07, "other_bonds_since_the_reactants": "Hf108–Cl128 formed"}, {"state": "intermediate 2", "is": "a minimum", "energy_eV": -2.46, "lengths_Å": {"H118–Cl128": 2.33, "P127–O121": 1.54, "O115–H118": 0.98, "P127–Cl128": 4.92, "H124–O115": 1.0, "O121–H124": 1.69}, "stiff_vibrations_per_cm": [1627, 3115, 3561], "bonded_neighbours_Å": {"O115": "H118 0.98, H124 1.00, Hf92 2.27, Hf108 2.46", "H118": "O115 0.98", "O121": "P127 1.54, Hf97 2.25", "H124": "O115 1.00", "P127": "O121 1.54, Cl129 2.17, Cl130 2.18", "Cl128": "Hf108 2.50"}, "bader_charges_e": {"O115": -1.37, "H118": 0.68, "O121": -1.45, "H124": 0.72, "P127": 1.78, "Cl128": -0.7}, "gap_eV": {"r²SCAN+rVV10": 4.27, "HSE06-D3(BJ)": 5.32}, "dipole_e_Å": -0.15, "other_bonds_since_the_reactants": "Hf100–Cl129, Hf107–Cl130 and Hf108–Cl128 formed"}, {"state": "the path's end", "is": "no minimum, but the point to which the atoms were dragged", "energy_eV": -1.61, "lengths_Å": {"H118–Cl128": 1.28, "P127–O121": 1.53, "O115–H118": 2.84, "P127–Cl128": 4.75, "H124–O115": 0.97, "O121–H124": 2.0}, "other_bonds_since_the_reactants": "Hf100–Cl129 and Hf107–Cl130 formed"}, {"state": "the surface after the step", "is": "a minimum", "lengths_Å": {"P127–O121": 1.52, "H124–O115": 0.97, "O121–H124": 2.03}, "stiff_vibrations_per_cm": [3648], "bonded_neighbours_Å": {"O115": "H124 0.97, Hf108 2.15, Hf92 2.19", "O121": "P127 1.52, Hf97 2.21", "H124": "O115 0.97", "P127": "O121 1.52, Cl129 2.18, Cl130 2.20"}, "bader_charges_e": {"O115": -1.33, "O121": -1.45, "H124": 0.65, "P127": 1.77}, "gap_eV": {"r²SCAN+rVV10": 4.47, "HSE06-D3(BJ)": 5.45}, "band_edges_from_the_vacuum_eV": {"r²SCAN+rVV10": {"highest_filled": -6.95, "lowest_empty": -2.48}, "HSE06-D3(BJ)": {"highest_filled": -7.57, "lowest_empty": -2.12}}, "dipole_e_Å": 0.0, "other_bonds_since_the_reactants": "Hf100–Cl129 and Hf107–Cl130 formed"}, {"state": "the leaving gas", "is": "a molecule of HCl", "lengths_Å": {"H118–Cl128": 1.28}, "stiff_vibrations_per_cm": [2971], "bonded_neighbours_Å": {"H118": "Cl128 1.28", "Cl128": "H118 1.28"}, "bader_charges_e": {"H118": 0.28, "Cl128": -0.28}, "homo_lumo_gap_eV": {"r²SCAN+rVV10": 7.8, "HSE06-D3(BJ)": 8.31}}]}, "structures": {"about": "Positions in Å of the reacting groups and the atoms that hold them, with the vacuum along +z. The slab is periodic in its plane, so two bonded atoms may be printed a cell apart. The minima and saddles are r²SCAN+rVV10's.", "the path's start": "Hf92 7.73 5.36 14.50; Hf97 8.25 9.29 14.76; Hf100 10.75 6.89 14.81; Hf101 5.15 10.57 14.85; Hf107 11.27 10.83 15.03; Hf108 5.00 7.15 15.04; O115 6.69 6.38 16.09; H118 7.20 7.12 16.50; O121 7.93 8.76 16.72; H124 8.70 8.77 17.29; P127 5.80 10.18 17.85; Cl128 5.50 8.30 18.59; Cl129 4.32 11.16 18.92; Cl130 7.41 10.88 18.88", "saddle 1": "Hf92 7.75 5.33 14.46; Hf97 8.23 9.30 14.69; Hf100 10.75 6.88 14.81; Hf101 5.13 10.59 14.85; Hf107 11.26 10.83 15.05; Hf108 5.00 7.16 15.15; O115 6.76 6.25 16.02; H118 7.07 6.55 16.87; O121 7.72 9.09 16.91; H124 8.47 9.29 17.49; P127 6.25 10.05 17.45; Cl128 5.34 7.91 17.84; Cl129 4.89 10.63 19.03; Cl130 7.68 11.34 18.33", "saddle 2": "Hf92 7.72 5.34 14.48; Hf97 8.26 9.30 14.66; Hf100 10.76 6.87 14.80; Hf101 5.14 10.59 14.84; Hf107 11.26 10.83 15.05; Hf108 4.95 7.18 15.20; O115 6.80 6.35 16.10; H118 6.58 5.87 16.90; O121 7.97 9.25 17.01; H124 8.07 8.36 17.39; P127 6.73 10.12 17.72; Cl128 4.28 7.02 17.59; Cl129 6.54 9.00 19.42; Cl130 7.83 11.68 18.43", "the surface after the step": "Hf92 7.73 5.33 14.49; Hf97 8.28 9.31 14.69; Hf100 10.74 6.88 14.86; Hf101 5.16 10.57 14.83; Hf107 11.25 10.86 15.10; Hf108 4.99 7.15 15.03; O115 6.66 6.33 16.11; O121 8.22 8.74 16.83; H124 7.19 7.01 16.55; P127 9.11 8.80 18.06; Cl129 10.68 7.34 17.71; Cl130 10.27 10.64 17.73"}, "notes_on_the_results": {"doubts": ["In the adsorbed complex, from which the barrier counts, the gas is bonded to Hf100 and Hf106 and not to the reacting site. By the saddle that hold has given way to Hf101–P127 and Hf108–Cl128, and the value includes that change."]}, "run_times": ["search for the step's paths with the learned potential PET-MAD and D3(BJ) (130 atoms): 11,201 s on 16 vCPUs (AMD EPYC).", "first guesses at the step's saddles with the learned potential PET-MAD and D3(BJ) (130 atoms): 589 s on 16 vCPUs (AMD EPYC).", "searches for saddles and their ends with a learned potential, and not DFT, 3 runs (130 atoms): 36 to 644 s each on one shared H100.", "turning groups about their bonds, with no energies: 3 s on 4 vCPUs (AMD EPYC).", "relaxations with a learned potential, and not DFT, 2 runs (128 to 130 atoms): 28 to 33 s each on one shared H100.", "checks of the proposed structures with the learned potential PET-MAD and D3(BJ), 2 runs (130 atoms): 30 to 229 s each on 8 vCPUs (AMD EPYC, Intel Xeon).", "r²SCAN+rVV10 relaxation in VASP, with the learned potential PET-MAD choosing the steps (126 atoms): 1,140 s on 16 vCPUs (Intel Xeon).", "r²SCAN+rVV10 single point in VASP, after a rough start in RPBE, 17 runs (126 to 130 atoms): 342 to 2,252 s each on 32 vCPUs (AMD EPYC, Intel Xeon).", "r²SCAN+rVV10 relaxation of a molecule in VASP, with the learned potential PET-MAD choosing the steps, 2 runs (2 to 4 atoms): 56 to 149 s each on 8 vCPUs (AMD EPYC, Intel Xeon).", "r²SCAN+rVV10 single point of a molecule in VASP, after a rough start in RPBE, 2 runs (2 to 4 atoms): 75 to 201 s each on 8 vCPUs (AMD EPYC, Intel Xeon).", "r²SCAN+rVV10 search for saddles and their ends in VASP, with the learned potential PET-MAD choosing the steps (130 atoms): 33,991 s on 32 vCPUs (AMD EPYC).", "r²SCAN+rVV10 relaxation in VASP, with the learned potential PET-MAD choosing the steps, 10 runs (128 to 130 atoms): 429 to 1,675 s each on 32 vCPUs (AMD EPYC, Intel Xeon).", "search for the lowest product with the learned potential PET-MAD and D3(BJ) (130 atoms): 595 s on 16 vCPUs (AMD EPYC).", "rev-vdW-DF2 single point of a molecule in VASP, after a rough start in RPBE, 2 runs (2 to 4 atoms): 42 to 43 s each on 8 vCPUs (AMD EPYC, Intel Xeon).", "RPBE single point of a molecule in VASP, after a rough start in RPBE, 2 runs (2 to 4 atoms): 18 to 23 s each on 8 vCPUs (Intel Xeon).", "HSE06-D3(BJ) single point of a molecule in VASP, after a rough start in RPBE, 2 runs (2 to 4 atoms): 25 to 31 s each on 8 vCPUs (Intel Xeon).", "rev-vdW-DF2 single point in VASP, after a rough start in RPBE, 7 runs (126 to 130 atoms): 280 to 922 s each on 16 vCPUs (AMD EPYC, Intel Xeon).", "RPBE single point in VASP, after a rough start in RPBE, 7 runs (126 to 130 atoms): 254 to 909 s each on 16 vCPUs (AMD EPYC, Intel Xeon).", "HSE06-D3(BJ) single point in VASP, after a rough start in RPBE, 7 runs (126 to 130 atoms): 1,078 to 2,185 s each on 32 vCPUs (AMD EPYC).", "r²SCAN+rVV10 force constants by finite differences in VASP, 7 runs (126 to 130 atoms): 5,608 to 9,148 s each on 32 vCPUs (AMD EPYC, Intel Xeon).", "r²SCAN+rVV10 force constants by finite differences in VASP, 2 runs (2 to 4 atoms): 355 to 674 s each on 8 vCPUs (AMD EPYC, Intel Xeon)."]}